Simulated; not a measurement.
{"formula": "Hf2SbSe2", "space_group": "R-3m", "property": "relaxed structure and formation energy", "method": {"name": "r²SCAN+rVV10", "program": "dft", "known_error": "On layered crystals in our tests, it missed measured formation enthalpies by 0.08 eV per atom and volumes by 1.9% on average. Its competing phases and elements may have used any of our builds. Put on one zero, their energies agreed within 0.13 meV per atom in nine of ten, but about one magnetic run in fifty ended in another state."}, "notes": ["The values with spin–orbit coupling rest on a further run, with no atom moved. All the others leave it out.", "The hull is built from a list of measured and predicted phases of these elements, in the same method. Most of those were relaxed by a learned potential and then loosely by DFT, which in a few left the potential's cell as it was.", "In our tests the cohesive energies of 22 transition metals missed by 0.4 eV per atom on average, and a compound carries its elements' errors in proportion.", "The states at the Fermi level are averaged over about 0.1 eV.", "The formation energy is relative to hcp Hf, rhombohedral Sb and trigonal Se.", "Our list of phases has no other structure of this formula, so none was compared."], "structure": {"cell": {"a": 3.869, "c": 28.842}, "sites": [["Hf", "6c", 0, 0, 0.3964], ["Sb", "3a", 0, 0, 0], ["Se", "6c", 0, 0, 0.2195]], "relaxed_in": "r²SCAN+rVV10", "before_relaxation": {"source": "a guess, made by putting other elements into a known structure and scaling its cell", "space_group": "R-3m", "cell": {"a": 3.857, "c": 30.324}, "sites": [["Hf", "6c", 0, 0, 0.3849], ["Sb", "3a", 0, 0, 0], ["Se", "6c", 0, 0, 0.2265]]}}, "values": {"formation_energy_eV_per_atom": -1.057, "energy_above_hull_meV_per_atom": 131, "cohesive_energy_eV_per_atom": 5.37, "band_gap_eV": 0.0, "states_at_fermi_level_per_eV_per_atom": 0.41, "unenhanced_sommerfeld_coefficient_mJ_per_K2_per_mol_of_atoms": 0.96, "density_g_per_cm3": 8.48, "volume_Å3_per_atom": 24.93, "magnetic_order": "none", "formation_energy_with_spin_orbit_eV_per_atom": -1.054, "band_gap_with_spin_orbit_eV": 0.0, "states_at_fermi_level_with_spin_orbit_per_eV_per_atom": 0.42, "dimensions_of_bonding": 2, "is_polar": false, "nearest_neighbours_Å": {"Hf–Se": 2.67, "Hf–Sb": 2.88}, "neighbours": {"Hf": "3 Se at 2.67 Å and 3 Sb at 2.88 Å", "Sb": "6 Hf at 2.88 Å [octahedron, angles 84 to 96°]", "Se": "3 Hf at 2.67 Å"}, "shortest_distances_of_other_pairs_Å": {"Hf–Hf": 3.87, "Sb–Sb": 3.87}, "lowest_mixture_of_other_formulas": [{"formula": "HfSe2", "space_group": "P-3m1", "share_of_atoms": 0.6, "formation_energy_eV_per_atom": -1.545, "structure_is_from": "the Materials Project"}, {"formula": "HfSb", "space_group": "Cmcm", "share_of_atoms": 0.4, "formation_energy_eV_per_atom": -0.651, "structure_is_from": "the Materials Project"}], "energy_above_that_mixture_meV_per_atom": 131}, "notes_on_the_results": {"notes": ["DFT reaches this structure both by itself and after a learned potential has taken the relaxation's first steps. No distortion of lower symmetry was looked for, except any that an order of spins or orbitals brings, so the crystal may be unstable against one.", "Through its 3 Se, Hf shares corners with 6 Hf (Hf–Se–Hf 93°). That count leaves out Sb.", "The strongest bonds, judged by their lengths, form layers, and the shortest contact between those is Se–Se at 3.78 Å.", "No lower state came from starting with parallel spins."]}, "run_times": {"relaxation_and_ground_state": ["The learned potential PET-MAD, first guess at the structure, which DFT may not use (5 atoms): 13 s on 4 vCPUs (AMD EPYC).", "r²SCAN+rVV10 single point, 5 runs (5 atoms): from 7 s (338 k-points, light settings) to 12 s (338 k-points, spin-polarised, light settings) on 4 vCPUs (AMD EPYC), summing to 45 s.", "r²SCAN+rVV10 relaxation, 2 runs (5 atoms): 11 s (432 k-points, 7 steps) and 11 s (784 k-points, 4 steps) on 16 vCPUs (AMD EPYC).", "r²SCAN+rVV10 relaxation, 2 runs (5 atoms, 121 k-points): 8 s (3 steps) and 11 s (6 steps) on 4 vCPUs (AMD EPYC).", "r²SCAN+rVV10 single point with band energies (5 atoms, 432 k-points, bands at 208 k-points): 6 s on 16 vCPUs (AMD EPYC).", "r²SCAN+rVV10 single point with density of states (5 atoms, 169 k-points, 1,352-point k-mesh for the density of states): 12 s on 4 vCPUs (AMD EPYC).", "r²SCAN+rVV10+SOC single point with density of states (5 atoms, 169 k-points, 1,352-point k-mesh for the density of states): 16 s on 16 vCPUs (AMD EPYC).", "Together these used 18 vCPU-minutes."]}}